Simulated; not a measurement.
{"title": "Electromigration: the electrons' wind on dissolved Nb as it jumps into a vacancy of Ru", "method": "Plane-wave PAW DFT, at 570 eV with a Fermi–Dirac smearing of 0.1 eV and no spin–orbit coupling, in a cell of 72 sites at the cold lattice. r²SCAN relaxed this named jump's ends, from shaken starts, and its path, by a nudged elastic band of five images, and searched its start and top for lower electronic states. Other routes through the crystal weren't searched here. On a spline through that band, and with no further relaxation, 9 images (half of them by symmetry) gave self-consistent Hamiltonians on 6×6×6 k-points, which the program projected on s, p and d orbitals on 2×2×2. The highest energy is that of a parabola through the top three. The wind is from our own script, and not from that program. It sets each Hamiltonian into the infinite crystal, solves for the scattered waves at the Fermi level (broadened by 0.06 eV) to all orders, fills them as a current would with one relaxation time for all, and sums their work on the atom and its yielding neighbours. Between images it interpolates the Hamiltonians by a cubic, and takes more points of that wherever the force peaks. PBEsol, RPBE and LAK take the same path, scaled to each one's own volume of the crystal, and start from the same spin state. This is a jump in the bulk, whereas atoms in a thin line mostly move along its boundaries and faces. LAK's energies aren't given.", "our tests": "From cells of 64 sites to ones of 108 or 125, r²SCAN's K changed by 1 to 11% for the own atoms of Al, Cu and Mo, by 9 µΩ·cm (over half of a value near zero) for Rh's, and by 40% for Ni in NiAl. From about 100 sites to twice as many, it changed by 7% for that jump and by 4% for one of Al in CuAl2. Twice as many images changed it by 2% or less for Mn in Cu and Nb in Al3Nb, by 3 and 12 µΩ·cm (17% and nearly all, of values near zero) for Ir in IrAl and Rh in RhSi, and by 6 to 48% for Co in Cu, Rh, Ir, W and Co2Si, whose electronic state seems to switch on the way. A band of 11 images changed it by at most 5% in five crooked jumps, and twice the broadening raised Mo's by 11%. On unrelaxed jumps in PBEsol, a rough second route through the program's own linear response gave the force at the top within about 15% in Cu and Al and 35% in Mo. The single relaxation time is untested, and matters most where electrons and holes nearly cancel.", "lab check": "This method missed its lab check. Against 14 firmly measured effective charges times resistivities, nearly all in noble or simple metals, the main method had the wrong sign in 1 (sodium, whose cold cell distorted), and erred by a factor of 1.7 on average, with a wrong sign counted as tenfold. Against 14 less certain ones it had the wrong sign in 4, and the factor was 3.3. In transition metals its sign was wrong in 3 of 4. Most measurements include the direct force, and laboratories differ severalfold. We found none for Ru, Mo, Rh, Ir, W or a compound.", "host": {"formula": "Ru", "structure": "hcp", "space group": "P6_3/mmc (194)", "a, b and c in r²SCAN, Å": [2.705, 2.705, 4.264]}, "jump": {"sites": "from the Ru site to another", "length, Å": 2.64, "in units of a, b and c": [0.33, 0.67, 0.5], "its path, in r²SCAN": "With its copies this jump leads through the whole crystal."}, "result": {"about": "K is the current's work over the whole jump, divided by the jump's length, the charge e and the current density. It's negative where the atom is pushed along the electrons' flow, towards the anode, and K over the metal's resistivity is the wind's part of this jump's effective charge Z*. The field's direct force isn't in it. An element's measured Z* combines all the jumps that carry it through the crystal, and a solute's also has the flow of vacancies around it.", "the wind's coefficient K, in µΩ·cm, for a current along the jump": {"r²SCAN": 117, "PBEsol": 108, "RPBE": 114, "LAK": 130}, "K with the Fermi level 0.05 eV lower and higher, in r²SCAN": [116, 119], "direction": "As calculated, with the current along the jump, the wind pushes it against the electrons' flow in each method, and their range is 19% of their mean. K's real sign may be the opposite, since this method often had the wrong sign against the few, uncertain measurements in transition metals.", "K for other currents, over the jump's length in their direction, in r²SCAN": {"along c": 108, "across c": 134}, "the size of its mean force at 10 MA/cm², in r²SCAN, eV/µm": 0.12, "the highest energy over the start, with no current, eV": {"r²SCAN": 1.0, "PBEsol": 1.03, "RPBE": 0.94}, "rates": {"about": "The common logarithm of (kT/h) exp(−E/kT), per second, for this jump once the vacancy is there, with the highest energy as E. The prefactor is assumed, so it may be a power of ten or two off. In our tests, larger cells changed such barriers by up to 7%, or by up to about 2.5 powers of ten at 105 °C.", "105 °C": {"r²SCAN": -0.4, "PBEsol": -0.8, "RPBE": 0.4}, "400 °C": {"r²SCAN": 5.7, "PBEsol": 5.4, "RPBE": 6.1}}}, "along the path, in r²SCAN": {"the atom's progress along the jump at each image, Å": [0.16, 0.43, 0.72, 1.02, 1.32, 1.62, 1.92, 2.21, 2.48], "energy at each image, eV": [0.0, 0.16, 0.5, 0.85, 1.0, 0.85, 0.5, 0.16, 0.0], "K in each stretch between images, µΩ·cm": [139, 94, 111, 188, 188, 111, 94, 139], "its nearest atoms in r²SCAN, Å": {"at the start": ["2 Ru at 2.63", "2 Ru at 2.65", "2 Ru at 2.73", "1 Ru at 2.74", "2 Ru at 2.77", "2 Ru at 2.80"], "at the top": ["4 Ru at 2.47"]}, "the whole defect's resistivity, µΩ·cm per at.%": {"by our script, with Ziman's formula, along the jump": {"at the start": 8.31, "at the middle image": 10.8}, "at the start, as a mean over directions": {"by that formula": 9.07, "by the program's own solver, in r²SCAN": 8.79}}}, "series": ["The electrons' wind on dissolved Nb in conductors for wiring", "The electrons' wind on atoms that jump 2.64 Å into a vacancy of Ru"], "structures, in r²SCAN": {"crystal": {"primitive vectors, Å": [[2.7045, 0.0, 0.0], [-1.3523, 2.3422, 0.0], [0.0, 0.0, 4.2635]], "atoms, Å": ["Ru 0 1.5615 1.0659", "Ru 1.3523 0.7807 3.1976"], "supercell, in primitive vectors": [[2, 4, 0], [-4, -2, 0], [0, 0, 3]]}, "the jump's two sites, Å": [[0.0, 1.5615, 1.0659], [0.0, 3.1229, 3.1976]], "the atom and its nearest at the start, from its first site": ["Nb 0 0.092 0.13", "Ru -1.38 -0.809 2.174", "Ru 1.38 -0.808 2.174", "Ru 1.349 2.364 -0.012", "Ru -1.349 2.364 -0.012", "Ru -2.727 0.017 0.006", "Ru 2.727 0.017 0.006", "Ru 0 1.581 -2.167", "Ru -1.351 -0.776 -2.129", "Ru 1.35 -0.776 -2.128", "Ru 1.352 -2.355 0.001", "Ru -1.353 -2.355 0.001", "Ru 2.68 1.553 2.133", "Ru -2.68 1.553 2.133", "Ru 0 -3.113 2.135", "Ru -2.696 1.566 -2.118", "Ru 2.696 1.566 -2.118", "Ru 0 -3.113 -2.12", "Ru 0 0.022 4.266", "Ru 0 0.002 -4.246"], "the atom and its nearest at the top, from its first site": ["Nb 0 0.781 1.066", "Ru 1.426 2.436 -0.087", "Ru -1.427 -0.875 2.219", "Ru 1.427 -0.875 2.219", "Ru -1.426 2.436 -0.087", "Ru 2.688 1.545 2.132", "Ru -2.688 1.545 2.132", "Ru -2.688 0.016 0", "Ru 2.688 0.016 0", "Ru 0 0.004 4.252", "Ru 0 1.557 -2.12", "Ru 1.341 -2.325 0.003", "Ru -1.341 3.887 2.129", "Ru 1.341 3.887 2.129", "Ru -1.341 -2.325 0.003", "Ru 1.321 2.31 4.247", "Ru -1.321 -0.748 -2.115", "Ru 1.321 -0.748 -2.115", "Ru -1.321 2.31 4.247", "Ru 0 4.694 0.003", "Ru 0 -3.132 2.129"]}, "run_times": ["r²SCAN relaxation of the perfect crystal (2 atoms): 9 s on 8 vCPUs (AMD EPYC).", "r²SCAN relaxations and nudged elastic band in the DFT code (71 atoms): 4,144 s on 16 vCPUs (AMD EPYC).", "r²SCAN single points along a jump, with their models in local orbitals, in the DFT code (71 atoms): 2,443 s on 16 vCPUs (Intel Xeon).", "PBEsol stresses of the perfect crystal, for its volume, in the DFT code (2 atoms): 14 s on 8 vCPUs (AMD EPYC).", "PBEsol single points along a jump, with their models in local orbitals, in the DFT code (71 atoms): 2,747 s on 16 vCPUs (AMD EPYC 9755).", "RPBE stresses of the perfect crystal, for its volume, in the DFT code (2 atoms): 15 s on 8 vCPUs (AMD EPYC).", "RPBE single points along a jump, with their models in local orbitals, in the DFT code (71 atoms): 3,316 s on 16 vCPUs (AMD EPYC 9755).", "LAK stresses of the perfect crystal, for its volume, in the DFT code (2 atoms): 19 s on 8 vCPUs (AMD EPYC).", "LAK single points along a jump, with their models in local orbitals, in the DFT code (71 atoms): 2,408 s on 16 vCPUs (Intel Xeon 6975P-C).", "r²SCAN residual resistivity in the DFT code (71 atoms): 474 s on 16 vCPUs (AMD EPYC)."]}